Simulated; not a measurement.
{"formula": "MnN", "space_group": "P-1", "property": "effective masses", "method": {"name": "r²SCAN without spin–orbit coupling or phonons, as the bare bands' conductivity masses, averaged over each edge's carriers at 300 K", "program": "The DFT code and BoltzTraP2 26.3.1", "known_error": "We have no test on magnets, whose masses depend strongly on the functional."}, "notes": ["A carrier's mass is the harmonic mean over directions.", "The distance to the next band is the least at one k-point, among the states within 0.1 eV of the edge.", "The moments are held in their order, which a real crystal may have lost at 300 K. Another order, even of nearly the same energy, can halve or double a heavy mass.", "The remaining notes are on the crystal's structure and ground state.", "r²SCAN can choose the wrong magnetic order, or give one to a crystal that really has none."], "caution": "Some of these results are doubtful; see the notes after them.", "structure": {"cell": {"a": 3.914, "b": 5.124, "c": 5.234, "alpha": 85.98, "beta": 68.38, "gamma": 68.37}, "sites": [["Mn", "2i", 0.1248, 0.2082, 0.044], ["Mn", "2i", 0.3137, 0.5757, 0.3141], ["N", "2i", 0.1818, 0.4438, 0.691], ["N", "2i", 0.3627, 0.7981, 0.9773]], "relaxed_in": "r²SCAN", "starting_structure": "a calculated one from the Alexandria database"}, "values": {"electron_mass_mₑ": 0.68, "electron_masses_by_direction_mₑ": {"at 5° from a": 0.29, "at 18° from the normal to the ab plane": 1.5, "at 22° from the normal to the ac plane": 3.7}, "electron_density_of_states_mass_mₑ": 1.7, "effective_density_of_conduction_states_at_300_K_per_cm3": 5.7e+19, "distance_to_the_next_conduction_band_of_its_spin_eV": 0.15, "hole_mass_mₑ": 1.3, "hole_masses_by_direction_mₑ": {"at 22° from the normal to the ab plane": 0.59, "at 14° from a": 2.5, "at 22° from the normal to the ac plane": 4.7}, "hole_density_of_states_mass_mₑ": 3.5, "effective_density_of_valence_states_at_300_K_per_cm3": 1.6e+20, "distance_to_the_next_valence_band_of_its_spin_eV": 0.08}, "ground_state": {"method": "r²SCAN", "program": "dft", "energy_above_hull_meV_per_atom": 68, "magnetic_order": "antiferromagnetic"}, "notes_on_the_results": {"notes": ["The gap of these bands, 0.55 eV, is well under HSE06's, 1.62, but HSE06 can overstate the gaps of such compounds, so either may be the nearer.", "The real crystal may be a metal, without these band edges.", "The magnetic cell is twice as large as the crystal's primitive cell. That folds the bands, so the next band can be the same one, brought from another wavevector.", "The remaining notes are on the crystal's structure and ground state.", "The crystal's relaxation began in space group I4/m with 8 atoms in the primitive cell, and didn't keep that symmetry.", "The crystal lies 68 meV per atom above another structure of this formula, one from the Materials Project in space group Fm-3m.", "Without a U, the gap in r²SCAN of a compound with moments on an open d shell can be several times too narrow."]}, "run_times": {"this_property": ["r²SCAN single point with band energies, 6 runs (16 atoms, 240 k-points, spin-polarised): from 16 s (bands at 2 k-points) to 54 s (bands at 320 k-points) on 16 vCPUs (AMD EPYC), summing to 3.2 min.", "BoltzTraP2, band interpolation and Boltzmann transport (16 atoms, 10 bands, 662 irreducible k-points): 13 s on 4 vCPUs (Intel Xeon).", "Together these used 52 vCPU-minutes."]}}